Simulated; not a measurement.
{"formula": "Pb2Te3", "space_group": "C2/c", "property": "point defect", "of": {"defect": "Te vacancy", "site": ["Te", "8f", 0.166, 0.4003, 0.4332]}, "method": {"name": "r²SCAN+rVV10 supercell at one k-point, searched from several starting structures in PBEsol, corrected for its size, and set against HSE06's band edges", "program": "VASP 6.6.1, with our DFT code for the band edges and the permittivity, and pydefect 0.10.1 for the correction", "known_error": "Seven anion vacancies' levels were 0.6 eV from measured ones on average; formation energies were 0.5 eV off for Schottky and Frenkel pairs, nearly all in halides, and a like calculation of neutral oxygen vacancies was 0.8 eV off."}, "notes": ["The remaining notes are on the crystal's structure and ground state.", "The ground state's two gaps alone don't show whether spin–orbit coupling has inverted the bands.", "Without spin–orbit coupling, the gap in r²SCAN+rVV10 of a compound of Pb, Bi or Po can be far wider than the real one, as it is in PbTe and Bi₂Te₃.", "With spin–orbit coupling a gap in r²SCAN+rVV10 is usually too narrow, unless the bands are inverted, so it needn't be nearer the real one than the gap without."], "caution": "Some of these results are doubtful; see the notes after them.", "values": {"host_band_gap_eV": 0.82, "stable_charges": [0, -2], "further_charges_may_be_stable": true, "transition_levels": [{"charges": "0/-2", "above_valence_band_eV": 0.78, "below_conduction_band_eV": 0.04}], "formation_energy_with_fermi_level_at_valence_band_top_eV": {"0": 0.55, "-2": 2.12}, "formation_energy_with_fermi_level_in_mid_gap_eV": 0.55, "growth_for_these_energies": {"favours_the_defect": "most", "chemical_potentials_from_elements_at_0_K_eV": {"Te": 0.0}, "in_equilibrium_with": ["the phases into which the crystal would decompose, in its place", "elemental Te"]}}, "structure": {"cell": {"a": 10.851, "b": 6.929, "c": 9.531, "beta": 108.24}, "sites": [["Pb", "8f", 0.1175, 0.1962, 0.1204], ["Te", "4e", 0, 0.8515, 0.25], ["Te", "8f", 0.166, 0.4003, 0.4332]], "relaxed_in": "r²SCAN+rVV10", "starting_structure": "a calculated one from the Alexandria database"}, "ground_state": {"method": "r²SCAN+rVV10", "program": "our DFT code", "energy_above_hull_meV_per_atom": 78, "magnetic_order": "none"}, "notes_on_the_results": {"notes": ["Charges from +2 to −2 were calculated, in a supercell of 50 atoms whose images lie 11.7 Å apart. There, at one mean-value k-point, away from Γ, VASP relaxed 16 defect structures with PBEsol, and then, with r²SCAN+rVV10, the best at each charge that the defect held. A relaxation stops, often at its first step in the second functional, once it is predicted to gain under 4 meV more in the first or 8 meV in the second, and that gain is counted. One that runs out of steps may have up to 50 meV left. The size correction (after Kumagai and Oba) uses a static permittivity taken as 48 to 128 by axis. In our DFT code's perturbation theory with r²SCAN a polar vibration is too near zero in frequency to fix the permittivity, and that vibration is taken as real and very soft. Of two sites it is on the one that is lowest at a charge of 0, by 0.05 eV in PBEsol. Its other charges were started only there, and on another site its levels may differ.", "Aligned by the mean electrostatic potential, HSE06's valence-band top lies 0.15 eV below r²SCAN+rVV10's, and its conduction-band bottom 0.10 eV above r²SCAN+rVV10's, whose gap is 0.58 eV with the supercell's settings. These values leave out spin–orbit coupling, which narrows the ground state's gap by 0.33 eV. Unless it is said below, a deep level stays put while those edges move, so its depth changes by that edge's shift.", "The level (0/−2) is where those two charges cross, but the charge −1 may be stable between them, since its hole might trap itself in so polar a crystal, and no distortion that would trap it was calculated. The charge of 0 may not be stable at all, since the state at a charge of −1 may lie lower.", "At a charge of 0, its nearest Te (at first 2.80 Å away) moves about 0.35 Å inwards, and its 3 nearest Pb (at first 3.19 to 3.28 Å away) move by up to 0.2 Å outwards and 0.6 Å inwards. At a charge of −2, one Pb atom nearby moves 1.4 Å towards the site, and then has 5 Te at 3.15 to 3.73 Å and 3 Pb at 3.26 to 3.75 Å, and two Te have formed a bond of 3.31 Å.", "These energies put the crystal 78 meV per atom above its competing phases of other formulas, so it is taken as level with them, which narrows the chemical potentials' range or fixes them.", "At a charge of −1 and −2 at least one starting structure didn't settle, or rearranged the whole cell, and is left out.", "These further numbers aren't settled. A state at a charge of −1 isn't counted, since a carrier might trap itself more deeply. If it is counted, then by r²SCAN+rVV10's own states, at 0, −1 and −2, the metastable (−1/−2) lies 0.28 eV below the conduction-band bottom. A carrier in a wide orbital is counted from its band edge there, and moves with it from r²SCAN to HSE06. The energy of so spread an electron depends on the cell. At its one k-point, the perfect crystal's lowest empty level lies 0.39 eV above the conduction-band bottom.", "No growth is in equilibrium with so unstable a crystal. Its own atoms' chemical potentials are on average 0.08 eV higher than those that are used, and one element's may be many times that, which would shift the formation energies, but not the levels.", "The level (0/−2) lies inside r²SCAN's own conduction band, and would leave the gap if it moved with that edge to HSE06's. The level (0/−2) lies so near the conduction-band bottom that the charge −2 may not be stable. Only the nearest neighbours are listed, so longer bonds may be left out."]}, "run_times": {"this_property": ["Our DFT code, r²SCAN single point, 2 runs (10 atoms): 8 s (30 k-points) and 19 s (120 k-points) on 4 vCPUs (AMD EPYC).", "Our DFT code, r²SCAN single point with band energies, 3 runs (10 atoms, 72 k-points): from 9 s (bands at 44 k-points) to 14 s (bands at 130 k-points) on 16 vCPUs (AMD EPYC), summing to 32 s.", "Our DFT code, r²SCAN single point with band energies (10 atoms, 72 k-points, bands at 21 k-points): 14 s on 4 vCPUs (AMD EPYC).", "Our DFT code, HSE06 single point with band energies (10 atoms, 48 k-points, bands at 9 k-points): 3.7 min on 16 vCPUs (AMD EPYC).", "Our DFT code, r²SCAN single point with band energies (10 atoms, 63 k-points, bands at 4 k-points): 14 s on 4 vCPUs (AMD EPYC).", "Our DFT code, r²SCAN DFPT Γ-point phonons, permittivity and Born charges with their ground state (10 atoms, 120 k-points, further k-points of its own for the field's response): 3.3 min on 16 vCPUs (AMD EPYC).", "Our DFT code, r²SCAN DFPT Γ-point phonons with their ground state (10 atoms, 486 k-points): 3.8 min on 16 vCPUs (AMD EPYC).", "pydefect, finite-size charge corrections, 13 runs: 2 to 3 s each on 4 vCPUs, summing to 32 s.", "Its runs, timed or not, include those on the perfect crystal, and any on an element, but not those behind its hull of competing phases."]}}